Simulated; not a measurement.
{"series": "Exchange of Cl in BCl3 with a co-reactant, in the gas", "what_changes": "the co-reactant", "about": "These values are gathered from the members' own records, and the series may have further members that aren't given here. A pair of members is compared in the methods that have both. The methods disagree on it if two put it in opposite orders, each by more than any stated margin, and it's otherwise too close to tell if one is within that margin. Signs are counted likewise. A percentage is null where the mean size is within the margin. Agreement between methods doesn't show that they're right.", "quantities": [{"quantity": "the reaction's enthalpy at 298 K, in kJ/mol", "methods_and_checks": ["Single points, in Gaussian bases, on PBE0-D3(BJ) structures, with shared vibrational and spin–orbit terms. CCSD(T) is in a triple-zeta basis, with MP2's correction to quadruple zeta. A member may never have been made. The check that follows covers only the members that are marked as within it. On 30 measured exchange enthalpies (nearly all the mean, per ligand, of replacing all of a centre's halides, methyls or hydrides with HF or water), ωB97M-V is off by a mean of 5 kJ/mol (11%), and passes the marks that were set beforehand."], "members": [{"member": "HF, which leaves F on the centre and gives H–Cl", "note": "It's within the check.", "ωB97M-V": -61.4, "PBE0-D3(BJ)": -54.4, "r²SCAN-D4": -61.6, "ωB97M(2)": -59.4, "CCSD(T)": -58.9}, {"member": "NH3, which leaves NH2 on the centre and gives H–Cl", "ωB97M-V": -54.5, "PBE0-D3(BJ)": -52.2, "r²SCAN-D4": -50.5, "ωB97M(2)": -53.7, "CCSD(T)": -52.9}, {"member": "H2O, which leaves OH on the centre and gives H–Cl", "note": "It's within the check.", "ωB97M-V": -58.1, "PBE0-D3(BJ)": -53.4, "r²SCAN-D4": -56.5, "ωB97M(2)": -57.1, "CCSD(T)": -56.9}, {"member": "H2S, which leaves SH on the centre and gives H–Cl", "ωB97M-V": 8.3, "PBE0-D3(BJ)": 4.0, "r²SCAN-D4": 5.9, "ωB97M(2)": 6.6, "CCSD(T)": 6.1}], "agreement": {"margin": 4.0, "all methods": {"on_each_member's_sign": {"agree": 3, "disagree": 0, "too_close_to_tell": 1}, "on_each_pair's_order": {"agree": 3, "disagree": 0, "too_close_to_tell": 3}}, "PBE0-D3(BJ) against ωB97M-V": {"on_each_member's_sign": {"agree": 3, "disagree": 0, "too_close_to_tell": 1}, "on_each_pair's_order": {"agree": 3, "disagree": 0, "too_close_to_tell": 3}, "mean_difference": 2.42, "mean_absolute_difference_as_percent_of_the_mean_size": 10.0, "mean_absolute_difference_in_changes_between_members_as_percent_of_their_mean_size": 17.1}, "r²SCAN-D4 against ωB97M-V": {"on_each_member's_sign": {"agree": 4, "disagree": 0}, "on_each_pair's_order": {"agree": 4, "disagree": 0, "too_close_to_tell": 2}, "mean_difference": 0.75, "mean_absolute_difference_as_percent_of_the_mean_size": 4.5, "mean_absolute_difference_in_changes_between_members_as_percent_of_their_mean_size": 9.9}, "ωB97M(2) against ωB97M-V": {"on_each_member's_sign": {"agree": 4, "disagree": 0}, "on_each_pair's_order": {"agree": 4, "disagree": 0, "too_close_to_tell": 2}, "mean_difference": 0.525, "mean_absolute_difference_as_percent_of_the_mean_size": 3.0, "mean_absolute_difference_in_changes_between_members_as_percent_of_their_mean_size": 5.3}, "CCSD(T) against ωB97M-V": {"on_each_member's_sign": {"agree": 4, "disagree": 0}, "on_each_pair's_order": {"agree": 4, "disagree": 0, "too_close_to_tell": 2}, "mean_difference": 0.775, "mean_absolute_difference_as_percent_of_the_mean_size": 4.1, "mean_absolute_difference_in_changes_between_members_as_percent_of_their_mean_size": 6.8}}}, {"quantity": "the saddle point's enthalpy over the separate reactants at 298 K, in kJ/mol", "methods_and_checks": ["Single points, in Gaussian bases, on PBE0-D3(BJ) structures, with shared vibrational and spin–orbit terms. CCSD(T) is in a triple-zeta basis, with MP2's correction to quadruple zeta. A member may never have been made. The check that follows covers only the members that are marked as within it. A check on 9 measured activation energies (of β-hydride elimination from alkyls of B, Al and Ga, and of the decay of SiH4, Si2H6 and GeH4) missed its marks, as only 5 gave a saddle in PBE0. With ωB97M-V added for such saddles, 9 of the same cases give one, and ωB97M-V is off by a mean of 10 kJ/mol (6.3%), and most on Si2H6, whose saddle lies under its products. Its changes between like molecules are 83% off, and too few are clear for a verdict. Any complex of the two reactants isn't calculated here. Where a Lewis acid meets a base such as NH3 or H2O, the barrier from their complex can be higher by 100 kJ/mol or more."], "members": [{"member": "HF, which leaves F on the centre and gives H–Cl", "ωB97M-V": 57.3, "PBE0-D3(BJ)": 54.2, "r²SCAN-D4": 45.8, "ωB97M(2)": 65.4, "CCSD(T)": 69.2}, {"member": "NH3, which leaves NH2 on the centre and gives H–Cl", "ωB97M-V": 17.9, "PBE0-D3(BJ)": 5.8, "r²SCAN-D4": 4.5, "ωB97M(2)": 21.7, "CCSD(T)": 23.7}, {"member": "H2O, which leaves OH on the centre and gives H–Cl", "ωB97M-V": 37.9, "PBE0-D3(BJ)": 29.7, "r²SCAN-D4": 24.7, "ωB97M(2)": 44.1, "CCSD(T)": 45.7}, {"member": "H2S, which leaves SH on the centre and gives H–Cl", "ωB97M-V": 88.9, "PBE0-D3(BJ)": 66.1, "r²SCAN-D4": 66.9, "ωB97M(2)": 93.4, "CCSD(T)": 92.2}], "agreement": {"margin": 4.0, "all methods": {"on_each_member's_sign": {"agree": 4, "disagree": 0}, "on_each_pair's_order": {"agree": 6, "disagree": 0}}, "PBE0-D3(BJ) against ωB97M-V": {"on_each_member's_sign": {"agree": 4, "disagree": 0}, "on_each_pair's_order": {"agree": 6, "disagree": 0}, "mean_difference": -11.6, "mean_absolute_difference_as_percent_of_the_mean_size": 22.9, "mean_absolute_difference_in_changes_between_members_as_percent_of_their_mean_size": 27.1}, "r²SCAN-D4 against ωB97M-V": {"on_each_member's_sign": {"agree": 4, "disagree": 0}, "on_each_pair's_order": {"agree": 6, "disagree": 0}, "mean_difference": -15.0, "mean_absolute_difference_as_percent_of_the_mean_size": 29.8, "mean_absolute_difference_in_changes_between_members_as_percent_of_their_mean_size": 13.6}, "ωB97M(2) against ωB97M-V": {"on_each_member's_sign": {"agree": 4, "disagree": 0}, "on_each_pair's_order": {"agree": 6, "disagree": 0}, "mean_difference": 5.65, "mean_absolute_difference_as_percent_of_the_mean_size": 11.2, "mean_absolute_difference_in_changes_between_members_as_percent_of_their_mean_size": 6.3}, "CCSD(T) against ωB97M-V": {"on_each_member's_sign": {"agree": 4, "disagree": 0}, "on_each_pair's_order": {"agree": 6, "disagree": 0}, "mean_difference": 7.2, "mean_absolute_difference_as_percent_of_the_mean_size": 14.3, "mean_absolute_difference_in_changes_between_members_as_percent_of_their_mean_size": 12.0}}}]}